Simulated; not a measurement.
{"formula": "MgAl2Te4", "space_group": "I-42m", "property": "refractive index and optical absorption", "method": {"name": "r²SCAN+rVV10 by independent particles, moved to HSE06's gap, without excitons, local fields, phonons or spin–orbit coupling", "program": "dft", "known_error": "In our tests on 54 crystals with direct gaps over 1.2 eV, it missed the refractive index measured below the gap by 3% on average, while Abbe numbers were about a quarter too high, and absorption near the edge was often only half the measured."}, "notes": ["If p, d or f levels of Te form a band edge, spin–orbit coupling mixes them, which can shrink the spread between polarisations.", "The onsets share the error of HSE06's gap. In our tests on 150 semiconductors to which it gave 1 to 4 eV, HSE06 missed the measured gap by 0.3 eV on average, and was up to about 1 eV too narrow in ionic ones.", "The remaining notes are on the crystal's structure and ground state.", "The gap in r²SCAN+rVV10 is typically 20 to 30% too narrow, by our tests.", "With spin–orbit coupling a gap in r²SCAN+rVV10 is usually too narrow, so it needn't be nearer the real one than the gap without."], "caution": "Some of these results are doubtful; see the notes after them.", "values": {"refractive_index_at_long_wavelengths": 2.57, "electronic_permittivity": 6.59, "refractive_index_at_589_nm": 2.79, "refractive_index_at_589_nm_by_polarisation": {"across c": 2.8, "along c": 2.77}, "birefringence_at_long_wavelengths": 0.015, "birefringence_at_589_nm": 0.028, "abbe_number": null, "onset_of_direct_absorption_at_1_per_μm_eV": 2.43, "onset_above_band_gap_eV": 0.16, "onset_of_direct_absorption_at_10_per_μm_eV": 3.43, "direct_absorption_at_589_nm_per_μm": 0, "efficiency_of_an_ideal_solar_cell_0.5_μm_thick_by_direct_absorption_percent": 13.1}, "structure": {"cell": {"a": 5.959, "c": 12.593}, "sites": [["Mg", "2a", 0, 0, 0], ["Al", "4d", 0, 0.5, 0.25], ["Te", "8i", 0.2279, 0.2279, 0.3759]], "relaxed_in": "r²SCAN+rVV10", "starting_structure": "a calculated one from the Alexandria database"}, "ground_state": {"method": "r²SCAN+rVV10", "program": "dft", "energy_above_hull_meV_per_atom": 17, "magnetic_order": "none"}, "notes_on_the_results": {"notes": ["Every transition is moved up by 0.32 eV, which makes the least direct gap 2.29 eV, as in HSE06. That is also its band gap, to within 0.02 eV.", "The transition across r²SCAN+rVV10's least direct gap, at Γ, is allowed: its Kane energy 2|p|²/m is 2.36 eV, as a mean over polarisations (3.5 across c and 0.00 along c). That is summed over the 2 transitions within about 0.03 eV of the lowest.", "Some polarisation reaches 1 per μm at 2.38 eV, and at 2.59 eV all of them do, a spread of 0.21 eV. By axis, it is first reached at 2.38 eV across c and 2.59 eV along c.", "Up to 9 eV, the mean ε₂, smoothed by 0.1 eV, has a peak of 17 at 4.8 eV.", "The mean index rises by 0.2121 from 656 to 486 nm, for an Abbe number of 8.4, which doesn't count, since the crystal absorbs at or near those wavelengths.", "Sunlight (AM1.5G) offers 9.4 mA/cm² above the band gap of 2.27 eV, of which a film 500 nm thick on a mirror, with no reflection at its front, absorbs 7.2. With only the radiative loss of a perfect absorber with that gap, a film's efficiency would be 13.1%.", "Spin–orbit coupling, which is left out, narrows the least direct gap by 0.27 eV, and may move the onsets by as much. The absorption at 589 nm could then be much stronger.", "The remaining notes are on the crystal's structure and ground state.", "The crystal lies 17 meV per atom above another structure of this formula, one built by analogy with a form of ZnAl₂Te₄, in space group I-4."]}, "run_times": {"this_property": ["HSE06 single point with band energies (7 atoms, 75 k-points, bands at 6 k-points): 21 s on 16 vCPUs (AMD EPYC).", "r²SCAN+rVV10 single point with independent-particle optics (7 atoms, 75 k-points, 80 bands, k·p interpolation between the k-points): 36 s on 4 vCPUs (AMD EPYC).", "r²SCAN+rVV10 single point with independent-particle optics (7 atoms, 75 k-points, 1 k-point for the optics, 15 empty bands): 23 s on 4 vCPUs (AMD EPYC).", "Together these used 9.5 vCPU-minutes."]}}